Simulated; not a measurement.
{"formula": "RbNdTa2O7", "space_group": "P4/mmm", "property": "Seebeck coefficient against doping and temperature", "of": {"carriers": "holes"}, "method": {"name": "Boltzmann equation at a constant relaxation time, on HSE06's bands without spin–orbit coupling, as our own script fitted them to its levels and r²SCAN's", "program": "Our DFT code and BoltzTraP2 26.3.1", "known_error": "In our only tests with gaps over 1 eV in r²SCAN, on three oxides and TiCoSb, whose gaps reach 2.2 eV, it fell short of all 14 measured coefficients, typically by a third. Those tests were with spin–orbit coupling."}, "notes": ["BoltzTraP2 interpolated the bands from 201 k-points that symmetry leaves distinct, and misses further points near the edges by about 1 meV.", "Each mass is that of one parabolic band with as many holes and the same conductivity or Seebeck coefficient.", "While one sign of carrier conducts, the coefficient depends on how the relaxation time changes with energy, and not on its length. The second set of values has scattering in proportion to the density of states, which in doped crystals missed measurements by more, nearly always falling short, and sometimes had the wrong sign.", "Doping only moves the Fermi level in the static crystal's bands, which is crude at 10²¹ per cm³. Phonon drag and polarons are left out, and whether the crystal can be so doped or so heated isn't calculated.", "The remaining notes are on the crystal's structure and ground state.", "Nd is calculated as trivalent, with its 4f electrons held in the core, so their moment and levels are left out. Its PAW file is pslibrary's, regenerated with an added f projector that was set by agreement with VASP.", "The gap in r²SCAN is usually too narrow, but the 4f levels that are left out, above all Pr's and Tb's, can really lie inside a wide gap, and make the real one narrower still.", "The ground state's values with spin–orbit coupling are our DFT code's without it, plus the changes that VASP finds in r²SCAN, since our DFT code can't add it with our PAW files that hold 4f electrons in the core."], "caution": "Some of these results are doubtful; see the notes after them.", "values": {"net_doping_per_cm3": [1e+18, 1e+19, 1e+20, 1e+21], "seebeck_coefficient_microvolt_per_K": {"300 K": [678, 480, 282, 99], "600 K": [759, 561, 364, 178], "900 K": [813, 615, 417, 226]}, "seebeck_coefficient_with_scattering_by_density_of_states_microvolt_per_K": {"300 K": [662, 463, 266, 78], "600 K": [720, 522, 324, 128], "900 K": [761, 563, 365, 171]}, "seebeck_coefficient_by_axis_microvolt_per_K": {"a": {"300 K": [678, 479, 282, 97], "600 K": [748, 550, 352, 161], "900 K": [792, 593, 395, 201]}, "c": {"300 K": [797, 612, 456, 516], "600 K": [1057, 858, 656, 421], "900 K": [986, 787, 587, 369]}}, "conductivity_over_relaxation_time_1e18_per_ohm_m_s": {"300 K": [0.011, 0.11, 1.1, 10], "600 K": [0.01, 0.1, 1.0, 9.7], "900 K": [0.0093, 0.093, 0.93, 9.0]}, "conductivity_over_relaxation_time_by_axis_1e18_per_ohm_m_s": {"a": {"300 K": [0.016, 0.16, 1.6, 15], "600 K": [0.014, 0.14, 1.4, 14], "900 K": [0.012, 0.12, 1.2, 12]}, "c": {"300 K": [9.2e-05, 0.00092, 0.0088, 0.15], "600 K": [0.0011, 0.011, 0.12, 1.9], "900 K": [0.0031, 0.031, 0.32, 4.0]}}, "fermi_level_below_the_valence_band_top_eV": {"300 K": [-0.15, -0.09, -0.03, 0.07], "600 K": [-0.34, -0.22, -0.1, 0.05], "900 K": [-0.56, -0.38, -0.2, 0.0]}, "conductivity_mass_in_electron_masses": {"300 K": [2.6, 2.7, 2.7, 2.8], "600 K": [2.8, 2.8, 2.8, 2.9], "900 K": [3.0, 3.0, 3.0, 3.1]}, "seebeck_mass_in_electron_masses": {"300 K": [4.2, 4.2, 4.1, 3.5], "600 K": [3.9, 3.9, 3.9, 4.0], "900 K": [4.0, 4.0, 4.0, 4.0]}, "highest_power_factor_over_relaxation_time_1e10_W_per_m_K2_s": {"300 K": 11, "600 K": 31, "900 K": 46}, "doping_at_that_power_factor_per_cm3": {"300 K": 4e+20, "600 K": 1e+21, "900 K": 1e+21}, "seebeck_coefficient_at_that_power_factor_microvolt_per_K": {"300 K": 163, "600 K": 178, "900 K": 226}, "gap_of_these_bands_eV": 3.68}, "structure": {"cell": {"a": 3.864, "c": 11.187}, "sites": [["Rb", "1a", 0, 0, 0], ["Nd", "1b", 0, 0, 0.5], ["Ta", "2h", 0.5, 0.5, 0.2985], ["O", "1d", 0.5, 0.5, 0.5], ["O", "2h", 0.5, 0.5, 0.1388], ["O", "4i", 0, 0.5, 0.3381]], "relaxed_in": "r²SCAN", "starting_structure": "a calculated one from the Open Quantum Materials Database"}, "ground_state": {"method": "r²SCAN", "program": "our DFT code", "energy_above_hull_meV_per_atom": 42, "magnetic_order_without_4f_moments": "none"}, "notes_on_the_results": {"notes": ["The bands are r²SCAN's, corrected by a fit to HSE06's own levels at 58 k-points. Near the edges the fit misses a point that is left out of it by about 1 meV, on average.", "The bands have a gap of 3.68 eV, against a gap of 2.65 eV in r²SCAN. The 4f electrons of Nd are held in the core. That leaves out their moments, which would scatter the carriers, and their levels, which may lie in the gap and trap them.", "Within 0.3 eV of their top, the valence bands have maxima at M (one valley, shared by 2 bands), at a point near k = (0.2, 0.2, 0) (4 valleys, 0.19 eV lower) and at a point near k = (0.36, 0.27, 0) (4 valleys, 0.28 eV lower). Here k is in the reciprocal axes of the conventional cell. Valleys with a barrier of under 15 meV between them count as one.", "These bands leave out spin–orbit coupling, which our DFT code can't give with the PAW files that we made to hold 4f in the core. It would change the coefficient wherever it splits or moves a band's edge, and may well split the holes', which several bands share. In VASP's r²SCAN, the bands have a gap of 2.61 eV with it, and a gap of 2.65 eV without.", "The values without an axis are for grains of all orientations side by side. It can conduct under 5% as well along c as it does at best, so the coefficient there is of little use.", "The highest power factor is sought among the dopings of 10¹⁷ to 10²¹ per cm³ that give the coefficient the carriers' own sign, and leave the Fermi level within 0.5 eV of the gap. At 600 and 900 K it is still rising at one of those limits."]}, "run_times": {"this_property": ["Our DFT code, r²SCAN single point with band energies, 3 runs (11 atoms, 50 k-points): from 8 s (bands at 10 k-points) to 13 s (bands at 72 k-points) on 4 vCPUs (AMD EPYC), summing to 31 s.", "Our DFT code, r²SCAN single point with band energies (11 atoms, 50 k-points, bands at 129 k-points): 9 s on 16 vCPUs (AMD EPYC).", "Gaussian-process model of a hybrid's correction to the bands, 3 runs: 1 to 2 s each on 4 vCPUs (AMD EPYC), summing to 5 s.", "Our DFT code, HSE06 single point with band energies, 2 runs (11 atoms, 36 k-points, light settings): 1.8 min (bands at 20 k-points) and 2.6 min (bands at 28 k-points) on 16 vCPUs (AMD EPYC).", "BoltzTraP2, band interpolation and Boltzmann transport (11 atoms, 9 bands, 201 irreducible k-points): 4 s on 4 vCPUs (AMD EPYC).", "BoltzTraP2, band interpolation and search for valleys (11 atoms, 9 bands, 201 irreducible k-points): 3 s on 4 vCPUs (AMD EPYC).", "Together these used 76 vCPU-minutes."]}}